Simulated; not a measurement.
{"formula": "Rb2Pd2NpTe4", "space_group": "C2/m", "property": "electric field gradients and quadrupole couplings", "method": {"name": "r²SCAN+rVV10", "program": "our DFT code", "known_error": "These runs use our DFT code's usual PAW data, as the ground state did."}, "notes": ["The gradients are for atoms at rest. Vzz is the tensor's principal value of largest size. A coupling is the size of eQVzz/h, for the isotope's tabulated quadrupole moment Q (Stone, IAEA, INDC(NDS)-0833, 2021). A site's number counts its element's sites in the structure's order.", "Spin–orbit coupling is left out, which can move the gradients at and beside Np and Te. In our tests it moved some heavy elements' by next to nothing, and Bi's in Bi₂Se₃ by over half.", "The gradients are those of the magnetic state, whose order, uneven filling of the orbitals or slight distortion can give a site a gradient or an asymmetry that the structure's symmetry forbids. Where it makes a site's atoms differ, the largest is given. An NQR line leaves out the hyperfine field of that order, which would split it.", "The remaining notes are on the crystal's structure and ground state.", "A partly filled 5f shell has several states in r²SCAN, and a calculation can end in one that is up to 0.1 eV per atom above the lowest, with another gap and another ranking of the magnetic orders. In our tests, r²SCAN's volumes for metals with moments on uranium, plutonium or americium ran from 6% too small to 15% too large.", "The ground state's moments on neptunium are the spins alone, without the orbital moments that spin–orbit coupling brings. The real moments on neptunium, and their order, may be quite different, and in many such metals they vanish.", "DFT can miss strong correlation in the 5f bands of neptunium, so the real states at the Fermi level may be quite different.", "r²SCAN+rVV10 can give a metal moments that are too large, or that the real one lacks, and can choose the wrong order."], "caution": "Some of these results are doubtful; see the notes after them.", "structure": {"cell": {"a": 15.813, "b": 4.349, "c": 8.655, "beta": 108.26}, "sites": [["Rb", "4i", 0.1336, 0, 0.5626], ["Pd", "4i", 0.3172, 0, 0.0089], ["Np", "2a", 0, 0, 0], ["Te", "4i", 0.2006, 0, 0.177], ["Te", "4i", 0.4841, 0, 0.2413]], "relaxed_in": "r²SCAN+rVV10", "starting_structure": "a calculated one from the Alexandria database"}, "values": {"sites": {"Rb": {"Vzz_1e21_V_per_m2": -2.42, "asymmetry": 0.33, "Vzz_axis": "at 52° to its shortest bond (to Te)", "isotope": "87Rb", "quadrupole_coupling_size_MHz": 7.8, "highest_NQR_line_MHz": 3.97}, "Pd": {"Vzz_1e21_V_per_m2": -8.03, "asymmetry": 0.9, "isotope": "105Pd", "quadrupole_coupling_size_MHz": 128, "highest_NQR_line_MHz": 34.5}, "Np": {"Vzz_1e21_V_per_m2": null}, "Te1": {"Vzz_1e21_V_per_m2": -24.9, "asymmetry": 0.29}, "Te2": {"Vzz_1e21_V_per_m2": null}}}, "ground_state": {"method": "r²SCAN+rVV10", "program": "our DFT code", "energy_above_hull_meV_per_atom": 79, "magnetic_order": "antiferromagnetic", "kind_of_order_is_decided_in_this_method": false}, "notes_on_the_results": {"notes": ["In 10²¹ V/m², Vzz comes out as +10.0 (asymmetry 0.11) at Np. That isn't given as a value, since the f shell may be partly filled, and this calculation can't be relied on for which of its orbitals are filled.", "In 10²¹ V/m², Vzz comes out as +17.5 (asymmetry 0.39) at Te2. That isn't given as a value, since it changes much with the k-points.", "The gradient at Pd is what is left of large parts that cancel. In our repeats of gradients over 0.3 × 10²¹ V/m² that passed our other checks, our DFT code's and VASP's sizes differed by over a quarter at 3 of 36 sites of Pd.", "At Pd and Te1, a coarser mesh of k-points may change the gradient by up to a quarter, or by 0.04 × 10²¹ V/m² where it is small.", "Where the asymmetry is near 1, Vzz's sign and axis say little."]}, "run_times": {"this_property": ["Our DFT code, r²SCAN+rVV10 single point with electric field gradients (18 atoms, 384 k-points, spin-polarised): 6.8 min on 16 vCPUs (Intel Xeon).", "Our DFT code, r²SCAN+rVV10 single point with electric field gradients on a coarser k-mesh as a check (18 atoms, 225 k-points, spin-polarised): 4.2 min on 16 vCPUs (Intel Xeon).", "Together these used 2.9 vCPU-hours."]}}